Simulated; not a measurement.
{"series": "Core levels after adsorption of Mo(CO)6 on metals with adsorbed O", "what_changes": "the metal, with its usual cover of O", "about": "These values are gathered from the members' own records, and the series may have further members that aren't given here. A pair of members is compared in the methods that have both. The methods disagree on it if two put it in opposite orders, each by more than any stated margin, and it's otherwise too close to tell if one is within that margin. Signs are counted likewise. A percentage is null where the mean size is within the margin. Agreement between methods doesn't show that they're right.", "quantities": [{"quantity": "Mo 3d5/2 binding energy from the Fermi level, in eV", "methods_and_checks": ["Plane-wave PAW DFT in VASP 6.6.1, as the difference of total energies with and without a core hole, corrected on a surface for the hole's periodic images. Each functional takes the same structure, which r²SCAN+rVV10 in our DFT code relaxed, mostly from a learned potential's proposal. Each element's binding energies are tied to one measured line, so the functionals' agreement on their size shows little, and it's their changes between members that test them. The runs have a frozen core, and on our test molecules r²SCAN's 2p shifts of Al, Si, P and S were on average 6 to 7% larger than all-electron PySCF's, by up to 0.6 eV, and some metals' were off by as large a share or more. A small shift whose initial- and final-state parts nearly cancel can be off by a larger one. A member with unlike atoms of an element gives the sort that its note names. Unless the quantity names an element, that atom can be of another element from one member to the next, as the one that binds comes first. Outside metals each face has its own zero, its vacuum level, so a change of binding energy between faces includes that of their potentials, and spectra wouldn't show it as it stands. Members can differ in their site and coverage, and their own records have the known errors."], "members": [{"member": "Mo(110), with half a layer of O in threefold hollows (2×1)", "note": "", "r²SCAN": 227.92, "RPBE": 227.95, "PBEsol": 227.88}, {"member": "Ir(111), with a quarter layer of O in fcc hollows (2×2)", "note": "", "r²SCAN": 228.29, "RPBE": 228.3, "PBEsol": 228.23}], "agreement": {"margin": 0.1, "all methods": {"on_each_member's_sign": {"agree": 2, "disagree": 0}, "on_each_pair's_order": {"agree": 1, "disagree": 0}}, "RPBE against r²SCAN": {"on_each_member's_sign": {"agree": 2, "disagree": 0}, "on_each_pair's_order": {"agree": 1, "disagree": 0}, "mean_difference": 0.02, "mean_absolute_difference_as_percent_of_the_mean_size": 0.0, "mean_absolute_difference_in_changes_between_members_as_percent_of_their_mean_size": 5.4}, "PBEsol against r²SCAN": {"on_each_member's_sign": {"agree": 2, "disagree": 0}, "on_each_pair's_order": {"agree": 1, "disagree": 0}, "mean_difference": -0.05, "mean_absolute_difference_as_percent_of_the_mean_size": 0.0, "mean_absolute_difference_in_changes_between_members_as_percent_of_their_mean_size": 5.4}}}, {"quantity": "shift from free Mo(CO)6's Mo bonded to 6 C, in eV", "methods_and_checks": ["Plane-wave PAW DFT in VASP 6.6.1, as the difference of total energies with and without a core hole, corrected on a surface for the hole's periodic images. Each functional takes the same structure, which r²SCAN+rVV10 in our DFT code relaxed, mostly from a learned potential's proposal. Each element's binding energies are tied to one measured line, so the functionals' agreement on their size shows little, and it's their changes between members that test them. The runs have a frozen core, and on our test molecules r²SCAN's 2p shifts of Al, Si, P and S were on average 6 to 7% larger than all-electron PySCF's, by up to 0.6 eV, and some metals' were off by as large a share or more. A small shift whose initial- and final-state parts nearly cancel can be off by a larger one. A member with unlike atoms of an element gives the sort that its note names. Unless the quantity names an element, that atom can be of another element from one member to the next, as the one that binds comes first. Outside metals each face has its own zero, its vacuum level, so a change of binding energy between faces includes that of their potentials, and spectra wouldn't show it as it stands. Members can differ in their site and coverage, and their own records have the known errors."], "members": [{"member": "Mo(110), with half a layer of O in threefold hollows (2×1)", "note": "", "r²SCAN": -1.83, "RPBE": -1.86, "PBEsol": -1.75}, {"member": "Ir(111), with a quarter layer of O in fcc hollows (2×2)", "note": "", "r²SCAN": -0.85, "RPBE": -0.94, "PBEsol": -0.82}], "agreement": {"margin": 0.1, "all methods": {"on_each_member's_sign": {"agree": 2, "disagree": 0}, "on_each_pair's_order": {"agree": 1, "disagree": 0}}, "RPBE against r²SCAN": {"on_each_member's_sign": {"agree": 2, "disagree": 0}, "on_each_pair's_order": {"agree": 1, "disagree": 0}, "mean_difference": -0.06, "mean_absolute_difference_as_percent_of_the_mean_size": 4.5, "mean_absolute_difference_in_changes_between_members_as_percent_of_their_mean_size": 6.1}, "PBEsol against r²SCAN": {"on_each_member's_sign": {"agree": 2, "disagree": 0}, "on_each_pair's_order": {"agree": 1, "disagree": 0}, "mean_difference": 0.055, "mean_absolute_difference_as_percent_of_the_mean_size": 4.1, "mean_absolute_difference_in_changes_between_members_as_percent_of_their_mean_size": 5.1}}}, {"quantity": "O 1s binding energy from the Fermi level, in eV", "methods_and_checks": ["Plane-wave PAW DFT in VASP 6.6.1, as the difference of total energies with and without a core hole, corrected on a surface for the hole's periodic images. Each functional takes the same structure, which r²SCAN+rVV10 in our DFT code relaxed, mostly from a learned potential's proposal. Each element's binding energies are tied to one measured line, so the functionals' agreement on their size shows little, and it's their changes between members that test them. The runs have a frozen core, and on our test molecules r²SCAN's 2p shifts of Al, Si, P and S were on average 6 to 7% larger than all-electron PySCF's, by up to 0.6 eV, and some metals' were off by as large a share or more. A small shift whose initial- and final-state parts nearly cancel can be off by a larger one. A member with unlike atoms of an element gives the sort that its note names. Unless the quantity names an element, that atom can be of another element from one member to the next, as the one that binds comes first. Outside metals each face has its own zero, its vacuum level, so a change of binding energy between faces includes that of their potentials, and spectra wouldn't show it as it stands. Members can differ in their site and coverage, and their own records have the known errors."], "members": [{"member": "Mo(110), with half a layer of O in threefold hollows (2×1)", "note": "", "r²SCAN": 532.15, "RPBE": 532.12, "PBEsol": 532.29}, {"member": "Ir(111), with a quarter layer of O in fcc hollows (2×2)", "note": "", "r²SCAN": 531.29, "RPBE": 531.28, "PBEsol": 531.41}], "agreement": {"margin": 0.1, "all methods": {"on_each_member's_sign": {"agree": 2, "disagree": 0}, "on_each_pair's_order": {"agree": 1, "disagree": 0}}, "RPBE against r²SCAN": {"on_each_member's_sign": {"agree": 2, "disagree": 0}, "on_each_pair's_order": {"agree": 1, "disagree": 0}, "mean_difference": -0.02, "mean_absolute_difference_as_percent_of_the_mean_size": 0.0, "mean_absolute_difference_in_changes_between_members_as_percent_of_their_mean_size": 2.3}, "PBEsol against r²SCAN": {"on_each_member's_sign": {"agree": 2, "disagree": 0}, "on_each_pair's_order": {"agree": 1, "disagree": 0}, "mean_difference": 0.13, "mean_absolute_difference_as_percent_of_the_mean_size": 0.0, "mean_absolute_difference_in_changes_between_members_as_percent_of_their_mean_size": 2.3}}}, {"quantity": "shift from free Mo(CO)6's O bonded to C, in eV", "methods_and_checks": ["Plane-wave PAW DFT in VASP 6.6.1, as the difference of total energies with and without a core hole, corrected on a surface for the hole's periodic images. Each functional takes the same structure, which r²SCAN+rVV10 in our DFT code relaxed, mostly from a learned potential's proposal. Each element's binding energies are tied to one measured line, so the functionals' agreement on their size shows little, and it's their changes between members that test them. The runs have a frozen core, and on our test molecules r²SCAN's 2p shifts of Al, Si, P and S were on average 6 to 7% larger than all-electron PySCF's, by up to 0.6 eV, and some metals' were off by as large a share or more. A small shift whose initial- and final-state parts nearly cancel can be off by a larger one. A member with unlike atoms of an element gives the sort that its note names. Unless the quantity names an element, that atom can be of another element from one member to the next, as the one that binds comes first. Outside metals each face has its own zero, its vacuum level, so a change of binding energy between faces includes that of their potentials, and spectra wouldn't show it as it stands. Members can differ in their site and coverage, and their own records have the known errors."], "members": [{"member": "Mo(110), with half a layer of O in threefold hollows (2×1)", "note": "", "r²SCAN": -2.54, "RPBE": -2.54, "PBEsol": -2.35}, {"member": "Ir(111), with a quarter layer of O in fcc hollows (2×2)", "note": "", "r²SCAN": -2.79, "RPBE": -2.82, "PBEsol": -2.66}], "agreement": {"margin": 0.1, "all methods": {"on_each_member's_sign": {"agree": 2, "disagree": 0}, "on_each_pair's_order": {"agree": 1, "disagree": 0}}, "RPBE against r²SCAN": {"on_each_member's_sign": {"agree": 2, "disagree": 0}, "on_each_pair's_order": {"agree": 1, "disagree": 0}, "mean_difference": -0.015, "mean_absolute_difference_as_percent_of_the_mean_size": 0.6, "mean_absolute_difference_in_changes_between_members_as_percent_of_their_mean_size": 12.0}, "PBEsol against r²SCAN": {"on_each_member's_sign": {"agree": 2, "disagree": 0}, "on_each_pair's_order": {"agree": 1, "disagree": 0}, "mean_difference": 0.16, "mean_absolute_difference_as_percent_of_the_mean_size": 6.0, "mean_absolute_difference_in_changes_between_members_as_percent_of_their_mean_size": 24.0}}}, {"quantity": "C 1s binding energy from the Fermi level, in eV", "methods_and_checks": ["Plane-wave PAW DFT in VASP 6.6.1, as the difference of total energies with and without a core hole, corrected on a surface for the hole's periodic images. Each functional takes the same structure, which r²SCAN+rVV10 in our DFT code relaxed, mostly from a learned potential's proposal. Each element's binding energies are tied to one measured line, so the functionals' agreement on their size shows little, and it's their changes between members that test them. The runs have a frozen core, and on our test molecules r²SCAN's 2p shifts of Al, Si, P and S were on average 6 to 7% larger than all-electron PySCF's, by up to 0.6 eV, and some metals' were off by as large a share or more. A small shift whose initial- and final-state parts nearly cancel can be off by a larger one. A member with unlike atoms of an element gives the sort that its note names. Unless the quantity names an element, that atom can be of another element from one member to the next, as the one that binds comes first. Outside metals each face has its own zero, its vacuum level, so a change of binding energy between faces includes that of their potentials, and spectra wouldn't show it as it stands. Members can differ in their site and coverage, and their own records have the known errors."], "members": [{"member": "Mo(110), with half a layer of O in threefold hollows (2×1)", "note": "", "r²SCAN": 284.47, "RPBE": 284.52, "PBEsol": 284.76}, {"member": "Ir(111), with a quarter layer of O in fcc hollows (2×2)", "note": "", "r²SCAN": 285.69, "RPBE": 285.6, "PBEsol": 285.8}], "agreement": {"margin": 0.1, "all methods": {"on_each_member's_sign": {"agree": 2, "disagree": 0}, "on_each_pair's_order": {"agree": 1, "disagree": 0}}, "RPBE against r²SCAN": {"on_each_member's_sign": {"agree": 2, "disagree": 0}, "on_each_pair's_order": {"agree": 1, "disagree": 0}, "mean_difference": -0.02, "mean_absolute_difference_as_percent_of_the_mean_size": 0.0, "mean_absolute_difference_in_changes_between_members_as_percent_of_their_mean_size": 11.5}, "PBEsol against r²SCAN": {"on_each_member's_sign": {"agree": 2, "disagree": 0}, "on_each_pair's_order": {"agree": 1, "disagree": 0}, "mean_difference": 0.2, "mean_absolute_difference_as_percent_of_the_mean_size": 0.1, "mean_absolute_difference_in_changes_between_members_as_percent_of_their_mean_size": 14.8}}}, {"quantity": "shift from free Mo(CO)6's C bonded to O and Mo, in eV", "methods_and_checks": ["Plane-wave PAW DFT in VASP 6.6.1, as the difference of total energies with and without a core hole, corrected on a surface for the hole's periodic images. Each functional takes the same structure, which r²SCAN+rVV10 in our DFT code relaxed, mostly from a learned potential's proposal. Each element's binding energies are tied to one measured line, so the functionals' agreement on their size shows little, and it's their changes between members that test them. The runs have a frozen core, and on our test molecules r²SCAN's 2p shifts of Al, Si, P and S were on average 6 to 7% larger than all-electron PySCF's, by up to 0.6 eV, and some metals' were off by as large a share or more. A small shift whose initial- and final-state parts nearly cancel can be off by a larger one. A member with unlike atoms of an element gives the sort that its note names. Unless the quantity names an element, that atom can be of another element from one member to the next, as the one that binds comes first. Outside metals each face has its own zero, its vacuum level, so a change of binding energy between faces includes that of their potentials, and spectra wouldn't show it as it stands. Members can differ in their site and coverage, and their own records have the known errors."], "members": [{"member": "Mo(110), with half a layer of O in threefold hollows (2×1)", "note": "", "r²SCAN": -3.84, "RPBE": -3.64, "PBEsol": -3.48}, {"member": "Ir(111), with a quarter layer of O in fcc hollows (2×2)", "note": "", "r²SCAN": -2.0, "RPBE": -1.99, "PBEsol": -1.86}], "agreement": {"margin": 0.1, "all methods": {"on_each_member's_sign": {"agree": 2, "disagree": 0}, "on_each_pair's_order": {"agree": 1, "disagree": 0}}, "RPBE against r²SCAN": {"on_each_member's_sign": {"agree": 2, "disagree": 0}, "on_each_pair's_order": {"agree": 1, "disagree": 0}, "mean_difference": 0.105, "mean_absolute_difference_as_percent_of_the_mean_size": 3.6, "mean_absolute_difference_in_changes_between_members_as_percent_of_their_mean_size": 10.3}, "PBEsol against r²SCAN": {"on_each_member's_sign": {"agree": 2, "disagree": 0}, "on_each_pair's_order": {"agree": 1, "disagree": 0}, "mean_difference": 0.25, "mean_absolute_difference_as_percent_of_the_mean_size": 8.6, "mean_absolute_difference_in_changes_between_members_as_percent_of_their_mean_size": 12.0}}}, {"quantity": "shift from the substrate's own line, of a surface atom that the species has changed, in eV", "methods_and_checks": ["Plane-wave PAW DFT in VASP 6.6.1, as the difference of total energies with and without a core hole, corrected on a surface for the hole's periodic images. Each functional takes the same structure, which r²SCAN+rVV10 in our DFT code relaxed, mostly from a learned potential's proposal. Each element's binding energies are tied to one measured line, so the functionals' agreement on their size shows little, and it's their changes between members that test them. The runs have a frozen core, and on our test molecules r²SCAN's 2p shifts of Al, Si, P and S were on average 6 to 7% larger than all-electron PySCF's, by up to 0.6 eV, and some metals' were off by as large a share or more. A small shift whose initial- and final-state parts nearly cancel can be off by a larger one. A member with unlike atoms of an element gives the sort that its note names. Unless the quantity names an element, that atom can be of another element from one member to the next, as the one that binds comes first. Outside metals each face has its own zero, its vacuum level, so a change of binding energy between faces includes that of their potentials, and spectra wouldn't show it as it stands. Members can differ in their site and coverage, and their own records have the known errors."], "members": [{"member": "Mo(110), with half a layer of O in threefold hollows (2×1)", "note": "3d5/2 of surface Mo bonded to O and 10 Mo, and to C of the species; its sort is unchecked against measurements", "r²SCAN": 0.1, "RPBE": 0.08, "PBEsol": 0.08}, {"member": "Ir(111), with a quarter layer of O in fcc hollows (2×2)", "note": "4f7/2 of surface Ir bonded to 9 Ir, and to C of the species; its sort is unchecked against measurements", "r²SCAN": -0.05, "RPBE": -0.06, "PBEsol": -0.07}], "agreement": {"margin": 0.1, "all methods": {"on_each_member's_sign": {"agree": 0, "disagree": 0, "too_close_to_tell": 2}, "on_each_pair's_order": {"agree": 1, "disagree": 0}}, "RPBE against r²SCAN": {"on_each_member's_sign": {"agree": 0, "disagree": 0, "too_close_to_tell": 2}, "on_each_pair's_order": {"agree": 1, "disagree": 0}, "mean_difference": -0.015, "mean_absolute_difference_as_percent_of_the_mean_size": null, "mean_absolute_difference_in_changes_between_members_as_percent_of_their_mean_size": 6.7}, "PBEsol against r²SCAN": {"on_each_member's_sign": {"agree": 0, "disagree": 0, "too_close_to_tell": 2}, "on_each_pair's_order": {"agree": 1, "disagree": 0}, "mean_difference": -0.02, "mean_absolute_difference_as_percent_of_the_mean_size": null, "mean_absolute_difference_in_changes_between_members_as_percent_of_their_mean_size": 0.0}}}]}